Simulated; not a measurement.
{"formula": "NaBO2", "space_group": "R-3c", "property": "relaxed structure and ground state", "method": {"name": "LAK", "program": "VASP 6.6.1", "in_general": "The crystal is relaxed with density functional theory in VASP, a plane-wave PAW code, using LAK, a meta-GGA functional, with spin. DFT starts from a learned potential's guess (PET-MAD or PET-OMat) where that lies near the starting structure, and from the starting structure too where the guess goes far. A few collinear magnetic orders are tried wherever a moment survives, and the relaxation keeps the starting symmetry unless such an order lowers it. All this is at 0 K, for perfectly ordered crystals, without zero-point energy, spin–orbit coupling, a Hubbard U or long-range dispersion forces. VASP gives the energies, forces and stresses, and our own optimiser moves the atoms and the cell, with the stress corrected for the finite cutoff."}, "structure": {"cell": {"a": 11.799, "c": 6.322}, "sites": [["Na", "18e", 0.4358, 0, 0.25], ["B", "18e", 0.1222, 0, 0.25], ["O", "18e", 0.2328, 0, 0.25], ["O", "18e", 0.8825, 0, 0.25]], "relaxed_in": "LAK", "starting_structure": "a calculated one from the Materials Project", "before_relaxation": {"space_group": "R-3c", "cell": {"a": 11.839, "c": 6.311}, "sites": [["Na", "18e", 0.4368, 0, 0.25], ["B", "18e", 0.1218, 0, 0.25], ["O", "18e", 0.2323, 0, 0.25], ["O", "18e", 0.8832, 0, 0.25]]}}, "values": {"volume_Å3_per_atom": 10.59, "density_g_per_cm3": 2.58, "formation_energy_eV_per_atom": -2.445, "band_gap_eV": 4.92, "least_direct_gap_eV": 4.92, "magnetic_order": "none"}, "notes_on_the_results": {"notes": ["Relaxed NaBO₂: space group R-3c, 24 atoms in the primitive cell, 10.59 Å³ per atom, 2.58 g/cm³", "Neighbours: Na has 7 O at 2.40 to 2.59 Å. B has 3 O (1 at 1.31 and 2 at 1.41 Å). O1 has 1 B at 1.31 Å and 5 Na (1 at 2.40, 2 at 2.42 and 2 at 2.59 Å). O2 has 2 B at 1.41 Å (124° apart) and 2 Na at 2.44 Å. The shortest Na–B distance is 2.82 Å and Na–Na 2.97 Å.", "Formation energy: −2.445 eV per atom, from bcc Na (space group Im-3m), α-rhombohedral B (space group R-3m) and O₂ molecules.", "Magnetism: no moments survive from a start with parallel spins.", "Band gap (LAK): 4.92 eV, direct, at Γ."]}, "run_times": {"this_calculation": ["The learned potential PET-MAD, first guess at the structure, which DFT may not use (24 atoms): 12 s on 4 vCPUs (Intel Xeon).", "VASP, LAK single point, 2 runs (24 atoms): 3.6 min (3×3×3 k-mesh, spin-polarised, light settings) and 4.4 min (80 k-points) on 4 vCPUs (Intel Xeon).", "The learned potential PET-OMat, finite-difference Hessian to precondition DFT's relaxation (24 atoms): 15 s on 4 vCPUs (Intel Xeon).", "VASP, LAK relaxation (24 atoms, 3×3×3 k-mesh, 4 steps): 5.3 min on 16 vCPUs (AMD EPYC).", "VASP, LAK single point with band energies (24 atoms, 54 k-points, bands at 51 k-points): 6.6 min on 16 vCPUs (AMD EPYC).", "Together these used 3.7 vCPU-hours."]}}